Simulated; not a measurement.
{"formula": "VFe4Ga", "space_group": "Cmmm", "property": "orbital make-up of the electronic states", "method": {"name": "r²SCAN, with Löwdin's projections of the states", "program": "our DFT code", "known_error": "In our tests on 61 crystals, our DFT code and VASP agreed within 0.05 eV on a centre and 1 point on a share nine times in ten, but another choice of orbitals often changes a share by 10 to 60% of itself, and typically moves a centre by 0.1 eV, or by 0.3 for an early metal's d and 0.7 for a metal's p."}, "notes": ["Our DFT code projects the states on free atoms' orbitals, made orthogonal by Löwdin's method, and our own script averages over energy, so counts and shares are approximate.", "A shell's centre is the mean energy of the middle 80% of its filled states, over all its element's atoms, and its marks are the means around their 10% and 90% points. Its count includes its share of the bonds, so a formally empty shell has one too.", "Energies are from the Fermi level, and states are counted down to −12 eV, or −17 for V 3d, Ga 4s and Ga 4p. A shell may have gaps between its marks, so its centre is a mean and needn't be a level. Weight in a distant band can pull a mark far out, and the centre too.", "Densities of states are of both spins, and are converged to about 5%, except beside narrow peaks and in dips. Those at the Fermi level are averaged over about 0.1 eV, so beside a steep edge they take in its tail.", "The rest of the states lies in shells that aren't named, such as most elements' outer s, or in no orbital, as between the atoms. Most metals' empty p shells aren't projected on, so their neighbours' counts and shares take in part of that weight.", "The remaining notes are on the crystal's structure and ground state.", "r²SCAN puts the magnetic metals Cr, Fe and Co too low in energy beside many of their compounds, so one that has been made can seem unstable, most of all where that element is among its competing phases.", "r²SCAN can give a metal moments that are too large, or that the real one lacks, and can choose the wrong order."], "structure": {"cell": {"a": 4.138, "b": 8.538, "c": 4.184}, "sites": [["V", "2a", 0, 0, 0], ["Fe", "4i", 0, 0.3297, 0], ["Fe", "4j", 0, 0.174, 0.5], ["Ga", "2c", 0.5, 0, 0.5]], "relaxed_in": "r²SCAN", "starting_structure": "a calculated one from the Alexandria database"}, "values": {"filled_shells": {"V 3d": {"electrons_per_atom": 3.9, "centre_eV": -2.3, "lower_mark_eV": -4.4, "upper_mark_eV": -0.6}, "Fe 3d": {"electrons_per_atom": 6.8, "centre_eV": -2.63, "lower_mark_eV": -4.5, "upper_mark_eV": -0.9}, "Ga 4s": {"electrons_per_atom": 1.3, "centre_eV": -7.73, "lower_mark_eV": -9.3, "upper_mark_eV": -3.3}, "Ga 4p": {"electrons_per_atom": 2.9, "centre_eV": -3.71, "lower_mark_eV": -6.1, "upper_mark_eV": -1.0}}, "states_at_the_fermi_level_per_eV_per_atom": 0.63, "mean_states_per_eV_per_atom_in_ranges_from_the_fermi_level": {"−1.5 to 0 eV": 0.85, "−0.3 to 0 eV": 0.67, "0 to 0.3 eV": 0.58, "0 to 1.5 eV": 0.71}, "shares_at_the_fermi_level_percent": {"Fe 3d": 59, "V 3d": 22, "Ga 4p": 6, "Ga 4s": 1, "the rest": 11}, "states_at_the_fermi_level_per_eV_per_atom_of_its_element": {"V 3d": 0.84, "Fe 3d": 0.56, "Ga 4s": 0.044, "Ga 4p": 0.24}}, "ground_state": {"method": "r²SCAN", "program": "our DFT code", "energy_above_hull_meV_per_atom": 22, "magnetic_order": "ferrimagnetic"}, "notes_on_the_results": {"notes": ["Within 1.5 eV of the Fermi level the density of states, per eV and atom and averaged over about 0.1 eV, is highest (1.86) at the lower end of that range. Within 1.5 eV of the Fermi level it is lowest (0.50) at +0.70 eV."]}, "run_times": {"this_property": ["Our DFT code, r²SCAN single point with density of states (6 atoms, 900 k-points, 5,184-point k-mesh for the density of states, spin-polarised): 20 s on 16 vCPUs (AMD EPYC)."]}}